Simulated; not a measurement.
{"formula": "SrInP", "space_group": "P3m1", "property": "relaxed structure and formation energy", "method": {"name": "r²SCAN+rVV10", "program": "dft"}, "notes": ["A learned potential took the relaxation's first steps, and DFT finished it. No distortion of lower symmetry was looked for, except any that an order of spins or orbitals brings, so the crystal may be unstable against one.", "The hull is built from a list of measured and predicted phases of these elements, in the same method. Most of those were relaxed by a learned potential and then loosely by DFT, which in a few left the potential's cell as it was.", "The formation energy is relative to fcc Sr (ferromagnetic in r²SCAN+rVV10, unlike the real metal; the moments lower that metal by about 8 meV per Sr atom), fcc In and black P (measured enthalpies usually start from red P or else from white P, which lies higher)."], "caution": "Some of these results are doubtful; see the notes after them.", "values": {"formation_energy_eV_per_atom": -0.834, "energy_above_hull_meV_per_atom": 97, "cohesive_energy_eV_per_atom": 3.55, "band_gap_eV": 0.75, "gap_is_direct": false, "least_direct_gap_eV": 0.89, "density_g_per_cm3": 4.6, "volume_Å3_per_atom": 28.09, "magnetic_order": "none", "dimensions_of_bonding": 3, "is_polar": true, "nearest_neighbours_Å": {"In–P": 2.71, "Sr–P": 3.0}, "neighbours": {"Sr": "3 P at 3.00 Å and 3 In at 3.52 Å", "In": "3 P at 2.71 Å and 3 Sr at 3.52 Å", "P": "3 In at 2.71 Å and 3 Sr at 3.00 Å [PIn₃Sr₃ octahedron, angles 85 to 100°]"}, "lowest_mixture_of_other_formulas": [{"formula": "Sr3InP3", "space_group": "Pnma", "share_of_atoms": 0.467, "formation_energy_eV_per_atom": -1.168, "structure_is_from": "the Materials Project"}, {"formula": "SrIn2P2", "space_group": "P6_3/mmc", "share_of_atoms": 0.333, "formation_energy_eV_per_atom": -0.781, "structure_is_from": "the Materials Project"}, {"formula": "SrIn2", "space_group": "P6_3/mmc", "share_of_atoms": 0.2, "formation_energy_eV_per_atom": -0.626, "structure_is_from": "the Materials Project"}], "energy_above_that_mixture_meV_per_atom": 97}, "structure": {"cell": {"a": 4.171, "c": 5.595}, "sites": [["Sr", "1a", 0, 0, 0], ["In", "1b", "1/3", "2/3", 0.4578], ["P", "1c", "2/3", "1/3", 0.6816]], "relaxed_in": "r²SCAN+rVV10", "before_relaxation": {"source": "a calculated one from the Alexandria database", "space_group": "P3m1", "cell": {"a": 4.212, "c": 5.655}, "sites": [["Sr", "1a", 0, 0, 0], ["In", "1b", "1/3", "2/3", 0.462], ["P", "1c", "2/3", "1/3", 0.6888]]}}, "notes_on_the_results": {"notes": ["Through its 3 P, Sr shares edges with 3 In, and corners with 6 Sr (Sr–P–Sr 88°) and 3 In. Through its 3 P, In shares edges with 3 Sr, and corners with 3 Sr and 6 In (In–P–In 100°).", "Another structure of this formula, one from Alexandria in space group P4/nmm, lies 43 meV per atom below the crystal. That structure has a formation energy of −0.876 eV per atom and 28.7 Å³ per atom, and is listed with 6 atoms in its primitive cell. On its own mesh of k-points, that structure's gap is zero in r²SCAN+rVV10.", "No moments survive from a start with parallel spins.", "The band gap is indirect, from A to a point near k = (0.4, 0, 0.14). The least direct gap lies at A. Here k is in the reciprocal axes of the conventional cell.", "At its size, the gap in r²SCAN+rVV10 is typically 20 to 40% too narrow, by our tests, and can be under half the real one."], "on_the_method": {"known_error": "On compounds with a large volume per atom in our tests, it missed measured formation enthalpies by 0.06 eV per atom and volumes by 1.7% on average. Its competing phases and elements may have used any of our builds. Put on one zero, their energies agreed within 0.13 meV per atom in nine of ten, but about one magnetic run in fifty ended in another state."}}, "run_times": {"relaxation_and_ground_state": ["The learned potential PET-MAD, first guess at the structure, which DFT may not use (3 atoms): 12 s on 4 vCPUs (Intel Xeon).", "r²SCAN+rVV10 single point, 2 runs (3 atoms): 8 s (525 k-points) and 10 s (144 k-points, spin-polarised) on 4 vCPUs (Intel Xeon).", "r²SCAN+rVV10 relaxation (3 atoms, 288 k-points, 5 steps): 18 s on 4 vCPUs (Intel Xeon).", "r²SCAN+rVV10 single point with band energies, 2 runs (3 atoms, 288 k-points): 8 s (bands at 33 k-points) and 15 s (bands at 210 k-points) on 4 vCPUs (Intel Xeon).", "Together these used 4.7 vCPU-minutes."]}}